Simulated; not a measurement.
{"formula": "Ba7RhAu3", "space_group": "Cm", "property": "Bader charges", "method": {"name": "r²SCAN, with Bader's analysis of the density", "program": "our DFT code", "known_error": "In our tests on over 100 crystals, our DFT code's and VASP's mean charges of an element differed by 0.01 e in the median, and by about 0.3 e at most, in perchlorates, where our DFT code's match a calculation with all the electrons."}, "notes": ["Sites are numbered by element in the order of the structure's list, and are given only where an element's atoms differ by 0.05 e or more.", "A Bader charge is not an oxidation state: in a salt it's usually smaller, and in an alloy it also counts how the atoms share the space.", "Our own script averages the atoms' charges, and gives any maximum of the density on a bond between two like atoms of a non-metal or metalloid to those atoms.", "Electrons between the atoms, as in an electride, count as an atom's unless the density has a maximum there.", "The values leave out spin–orbit coupling."], "values": {"mean_charges_e": {"Ba": 0.95, "Rh": -1.92, "Au": -1.58}, "charges_of_unlike_sites_e": {"Ba1": 1.03, "Ba2": 0.97, "Ba3": 0.96, "Ba4": 0.88, "Ba5": 0.96, "Au1": -1.51, "Au2": -1.61}, "mean_basin_volumes_Å3": {"Ba": 36.7, "Rh": 41.5, "Au": 48.2}}, "structure": {"cell": {"a": 9.96, "b": 12.193, "c": 7.99, "beta": 114.05}, "sites": [["Ba", "2a", 0, 0, 0], ["Ba", "2a", 0.1799, 0, 0.6108], ["Ba", "2a", 0.5006, 0, 0.1522], ["Ba", "4b", 0.0901, 0.3401, 0.6686], ["Ba", "4b", 0.2631, 0.2537, 0.2332], ["Rh", "2a", 0.3284, 0, 0.3673], ["Au", "2a", 0.8148, 0, 0.5226], ["Au", "4b", 0.4091, 0.2274, 0.9249]], "relaxed_in": "r²SCAN", "starting_structure": "a calculated one from the Alexandria database"}, "ground_state": {"method": "r²SCAN", "program": "our DFT code", "energy_above_hull_meV_per_atom": 57, "magnetic_order": "none"}, "run_times": {"this_property": ["Our DFT code, r²SCAN single point with Bader charges (11 atoms, 245 k-points): 20 s on 16 vCPUs (AMD EPYC)."]}}